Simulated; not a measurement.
{"formula": "AgZnAsS3", "space_group": "Cc", "property": "band gap", "method": {"name": "HSE06, without phonons or spin–orbit coupling, but for the values that name the coupling", "program": "dft", "known_error": "In our tests on 80 compounds of Cu or Ag, HSE06 missed the measured gap by 0.35 eV on average, and was usually too narrow."}, "notes": ["HSE06's band edges were sought on its k-mesh, at points where the ground state's bands lie at or near their edges, and where its own levels pointed to a narrower gap. So a place that symmetry doesn't fix is usually taken from those bands, and is only rough.", "Coordinates of k are in the reciprocal axes of the conventional cell."], "structure": {"cell": {"a": 6.578, "b": 11.089, "c": 7.619, "beta": 115.04}, "sites": [["Ag", "4a", 0, 0.0425, 0], ["Zn", "4a", 0.0293, 0.2865, 0.5298], ["As", "4a", 0.4974, 0.1364, 0.5012], ["S", "4a", 0.379, 0.3708, 0.1547], ["S", "4a", 0.423, 0.2706, 0.7038], ["S", "4a", 0.4261, 0.0338, 0.1248]], "relaxed_in": "r²SCAN", "starting_structure": "a calculated one from the Alexandria database"}, "values": {"band_gap_eV": 2.89, "gap_type": "indirect", "valence_top_at": "near k = (0.15, 1, 0.2)", "conduction_bottom_at": "Γ", "least_direct_gap_eV": 3.14, "least_direct_gap_at": "near k = (0.71, 0, −0.34)", "band_gap_with_spin_orbit_eV": 2.87}, "ground_state": {"method": "r²SCAN", "program": "dft", "energy_above_hull_meV_per_atom": 35, "band_gap_eV": 2.31, "magnetic_order": "none"}, "notes_on_the_results": {"notes": ["The gap with spin–orbit coupling is HSE06's, less the 0.02 eV that the coupling takes from the gap in r²SCAN on this structure."]}, "run_times": {"this_property": ["HSE06 single point with band energies (12 atoms, 36 k-points, bands at 9 k-points): 43 s on 16 vCPUs (AMD EPYC).", "r²SCAN+SOC single point with band energies (12 atoms, 36 k-points, with a search for the band edges over many further k-points): 51 s on 16 vCPUs (AMD EPYC).", "Together these used 25 vCPU-minutes.", "Of these, the runs added for a study of the band edges with spin–orbit coupling (methods run: r²SCAN+SOC) used 14 vCPU-minutes.", "A calculation may also rest on runs that weren't added for it."]}}